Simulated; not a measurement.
{"formula": "MgAuGa", "space_group": "P-62m", "property": "vacancy", "of": {"defect": "Ga vacancy", "charge": 0}, "method": {"name": "r²SCAN supercell, relaxed in a fixed cell", "program": "dft", "known_error": "In 25 pure metals the vacancy's energy was 0.3 eV from the measured one on average and up to 1.1 eV off; no alloy or metallic compound was checked, and of magnetic compounds only two oxides, whose O vacancies were 0.3 and 0.9 eV too high."}, "notes": ["It is in a supercell of 54 atoms that repeats every 10.0 Å.", "Its cell was run without spin, so no moment was looked for.", "In the compound the chemical potential of Ga is at most its element's, and wherever it is lower, the vacancy costs less by as much.", "The values leave out spin–orbit coupling."], "caution": "Some of these results are doubtful; see the notes after them.", "structure": {"cell": {"a": 7.362, "c": 3.391}, "sites": [["Mg", "3f", 0.3824, 0, 0], ["Au", "1a", 0, 0, 0], ["Au", "2d", "1/3", "2/3", 0.5], ["Ga", "3g", 0.7177, 0, 0.5]], "relaxed_in": "r²SCAN", "starting_structure": "a measured one from the Crystallography Open Database"}, "values": {"formation_energy_with_its_atom_put_in_its_element_eV": 0.96, "the_same_with_no_atom_moved_eV": 1.12, "element_as": "α-Ga (space group Cmce)", "change_of_net_moment_muB": null}, "ground_state": {"method": "r²SCAN", "program": "dft", "energy_above_hull_meV_per_atom": 0, "magnetic_order": "none"}, "notes_on_the_results": {"notes": ["The energy with no atom moved is rough, since it adds the gain by relaxing as found on the relaxation's coarser k-points.", "Relaxing moves the nearest atoms: 4 Au by 0.10 Å outwards on average; 6 Mg by 0.10 Å inwards on average.", "The final run's finer k-points raised the vacancy's energy by 0.13 eV, which is included. A learned potential (PET-OMat) gave DFT its first guess, and found no other low minimum by pushing the atoms around this vacancy."]}, "run_times": {"this_property": ["The learned potential PET-OMat, relaxations of a supercell with a vacancy (53 atoms, 1 defect position): 29 s on 16 vCPUs (AMD EPYC).", "r²SCAN relaxation in a fixed cell, 2 runs (3×3×3 k-mesh, 4 steps): 57 s (53 atoms) and 73 s (54 atoms) on 16 vCPUs (AMD EPYC).", "r²SCAN single point, 3 runs: from 43 s (53 atoms, 3×3×3 k-mesh) to 2.6 min (53 atoms, 175 k-points) on 16 vCPUs (AMD EPYC), summing to 4.1 min.", "r²SCAN single point (9 atoms, 162 k-points): 13 s on 4 vCPUs (AMD EPYC).", "Together these used 1.8 vCPU-hours.", "Its runs, timed or not, include those on the perfect crystal, but not any shared ones behind its element's energy."]}}